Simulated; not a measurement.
{"material": "amorphous Si₄₉C₄₀N₁₁ at 2.800 g/cm³", "nominal_atomic_percent": {"C": 40.0, "N": 11.0, "Si": 49.0}, "how_its_cells_were_made": "Learned potentials (NEPs) cooled 6 melts of about 100 atoms (starting temperature 3800 to 4300 K) at 9.1 to 560 K/ps, at the stated density. Of several coolings of each, the amorphous one of lowest energy was annealed by the learned potential PET-MAD. The amorphous ones were 1 from NEP89 and 5 from the NEP fitted to PBEsol. VASP, in r²SCAN+rVV10 without spin, then relaxed each glass's atoms at 0 K. Springs hindered gas molecules from forming while it was hot. The density is an input. So fast a quench leaves far more dangling bonds than a real film has, and the composition may really crystallise or unmix.", "cell": "Number 6 of 6. One cell's values scatter about the glass's.", "atoms_in_the_cell": {"C": 41, "N": 12, "Si": 50}, "structure": {"method": "A learned potential's quench, last relaxed in r²SCAN+rVV10 by our DFT code.", "cubic_cell_side_angstrom": 10.698, "positions_angstrom": {"C": [[1.21, 8.37, 3.15], [8.17, 1.04, 2.75], [2.64, 2.46, 1.08], [1.59, 4.0, 9.51], [3.86, 0.95, 9.17], [10.37, 6.04, 7.92], [10.58, 5.0, 4.76], [2.93, 8.95, 7.67], [5.51, 2.75, 2.37], [10.11, 3.11, 1.02], [5.86, 7.36, 3.34], [3.23, 1.43, 4.03], [4.83, 4.53, 10.35], [8.03, 3.82, 3.52], [4.35, 0.87, 6.43], [2.79, 5.79, 4.07], [0.72, 0.51, 2.51], [5.01, 3.78, 5.34], [1.98, 4.75, 6.67], [1.62, 10.42, 10.33], [0.08, 9.07, 8.12], [7.58, 2.88, 0.29], [9.68, 10.5, 0.5], [1.88, 3.34, 6.33], [2.86, 5.43, 7.6], [6.44, 2.77, 8.17], [1.06, 8.27, 1.8], [8.93, 0.08, 7.42], [5.94, 9.66, 8.43], [9.47, 3.1, 8.27], [3.73, 7.01, 1.45], [3.67, 8.92, 4.35], [5.18, 6.92, 6.25], [1.22, 10.43, 5.57], [8.09, 7.84, 7.23], [7.3, 1.88, 5.78], [2.15, 7.16, 9.78], [9.5, 9.8, 4.55], [5.47, 5.83, 3.53], [10.03, 10.33, 8.26], [7.87, 4.87, 6.39]], "N": [[9.01, 7.68, 10.11], [6.4, 9.66, 5.58], [8.11, 6.64, 4.42], [8.22, 8.65, 2.11], [7.76, 5.17, 9.37], [1.32, 5.28, 1.58], [6.24, 7.33, 10.49], [1.23, 3.23, 3.46], [8.01, 5.85, 1.48], [1.3, 7.46, 5.82], [9.97, 1.99, 5.12], [3.65, 7.11, 9.44]], "Si": [[8.42, 9.95, 3.22], [4.72, 6.5, 10.63], [2.3, 7.55, 4.38], [6.58, 3.86, 9.72], [1.25, 4.95, 3.36], [0.48, 3.21, 5.02], [6.34, 9.11, 10.12], [0.74, 2.69, 8.3], [9.82, 1.23, 1.77], [6.8, 1.69, 1.5], [3.03, 10.65, 5.12], [7.62, 7.11, 2.82], [1.94, 6.87, 0.97], [9.48, 7.66, 8.33], [3.5, 4.14, 8.92], [8.49, 9.11, 0.37], [5.94, 0.64, 5.39], [3.09, 0.85, 0.04], [0.48, 9.92, 3.89], [8.49, 4.11, 1.66], [8.11, 1.83, 7.56], [0.56, 5.94, 6.2], [4.52, 8.4, 2.49], [1.32, 8.96, 6.67], [3.58, 2.5, 5.61], [5.02, 10.45, 1.24], [4.47, 5.56, 5.1], [3.79, 7.19, 7.66], [6.55, 3.51, 6.41], [9.29, 2.58, 10.1], [1.99, 1.86, 2.75], [8.75, 5.07, 4.7], [5.35, 8.33, 5.01], [4.89, 1.21, 3.26], [10.66, 0.61, 9.71], [4.18, 3.59, 1.29], [7.79, 6.48, 10.51], [8.87, 4.83, 8.0], [1.73, 8.94, 9.17], [4.26, 10.31, 8.0], [3.89, 5.57, 2.57], [8.39, 2.15, 4.29], [4.64, 2.16, 8.18], [7.33, 6.66, 6.13], [1.2, 3.71, 0.65], [1.31, 5.72, 8.82], [7.27, 9.42, 7.17], [6.12, 4.06, 3.59], [0.66, 9.95, 1.11], [10.05, 0.33, 5.74]]}}, "density": {"method": "It's an input.", "g_per_cm3": 2.8}, "pressure": {"method": "The static pressure at that density, in r²SCAN+rVV10 by our DFT code.", "known_error": "It was within 1.5 GPa of VASP's in 19 films. It depends on the quench, and isn't a prediction of a deposited film's stress.", "gpa": -6.8}, "thermal_conductivity": {"method": "Calculated by the harmonic theory of Allen and Feldman, in r²SCAN+rVV10 without spin, by our plane-wave PAW DFT code. That relaxed the cell's atoms again at its volume, to 0.003 eV/Å, and found its force constants by perturbation theory, at 500 eV and the k-point (¼, ¼, ¼). They were interpolated to 4×4×4 wavevectors. The long-ranged forces of the Born charges are left out in this cell, where the filled and empty levels at that k-point, which may be a defect's, lie within 0.5 eV, and the levels there are smeared by 0.05 eV. A mode's diffusivity sums its couplings to the others by the heat flux, and we gave that sum's delta function a Gaussian's standard deviation of 1.7 meV, which is four spacings of the lower half of the modes. The modes have Bose–Einstein statistics, and the structure is frozen at every temperature. Anharmonicity, the long free paths of sound waves, any electrons' heat and a film's interfaces are left out.", "known_error": "It failed its check, and can read far too low. For 17 films of silicon nitride, silicon and carbon at room temperature, it gave a median 0.7 of the measured value, and 0.4 to 1.0 for eight in ten. It told them apart no better than one constant does. Hydrogenated silicon came out at a third of the measured value, and a bulk diamond-like carbon at under a tenth. Three carbon films read 0.8 to 1.5 at room temperature, and 0.4 to 0.9 at 100 K.", "cautions": ["Some of these results are doubtful; see the notes after them."], "at_300_k_w_per_m_k": 1.3, "along_x_y_and_z_at_300_k_w_per_m_k": [1.19, 1.43, 1.28], "by_temperature_w_per_m_k": {"100 K": 0.524, "150 K": 0.83, "200 K": 1.05, "250 K": 1.2, "300 K": 1.3, "400 K": 1.42, "500 K": 1.49, "600 K": 1.54}, "notes_on_the_results": {"cautions": ["In this cell, halving or doubling the Gaussian changes the value at 300 K by 12%.", "In this cell, halving or doubling the Gaussian changes the value at 100 K by 25%."]}}, "run_times": ["r²SCAN+rVV10 relaxation, perturbation theory and Allen–Feldman sums in our DFT code (103 atoms): 513 s on 16 vCPUs (AMD EPYC)."]}